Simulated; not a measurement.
{"formula": "Bi2ZnCoO6", "space_group": "R3", "property": "effective masses", "method": {"name": "r²SCAN+U without spin–orbit coupling or phonons, as the bare bands' conductivity masses, averaged over each edge's carriers at 300 K", "program": "The DFT code and BoltzTraP2 26.3.1"}, "notes": ["A carrier's mass is the harmonic mean over directions.", "The distance to the next band is the least at one k-point, among the states within 0.1 eV of the edge.", "Spin–orbit coupling on its heavy atoms can change the masses markedly.", "The moments are held in their order, which a real crystal may have lost at 300 K. Another order, even of nearly the same energy, can halve or double a heavy mass.", "These masses can depend strongly on the U, and with the same U two codes differed by a quarter in one of our tests. Real carriers in such a crystal may hop as small polarons, which are left out.", "The remaining notes are on the crystal's structure and ground state.", "r²SCAN+U can choose the wrong magnetic order, or give one to a crystal that really has none."], "caution": "Some of these results are doubtful; see the notes after them.", "values": {"electron_mass_mₑ": 1.3, "electron_masses_by_direction_mₑ": {"in the ab plane": 1.7, "along c": 0.93}, "electron_density_of_states_mass_mₑ": 1.2, "effective_density_of_conduction_states_at_300_K_per_cm3": 3.2e+19, "distance_to_the_next_conduction_band_of_its_spin_eV": 2.29, "hole_mass_mₑ": 7.5, "hole_masses_by_direction_mₑ": {"in the ab plane": 8.1, "along c": 6.6}, "hole_density_of_states_mass_mₑ": 16, "effective_density_of_valence_states_at_300_K_per_cm3": 1.5e+21, "distance_to_the_next_valence_band_of_its_spin_eV": 0.02}, "structure": {"cell": {"a": 5.473, "c": 13.743}, "sites": [["Bi", "3a", 0, 0, 0], ["Bi", "3a", 0, 0, 0.4871], ["Zn", "3a", 0, 0, 0.222], ["Co", "3a", 0, 0, 0.707], ["O", "9b", -0.0025, 0.4235, 0.4464], ["O", "9b", 0.091, 0.7245, 0.2866]], "relaxed_in": "r²SCAN+U (U = 2.3 eV on Co)", "starting_structure": "a calculated one from the Alexandria database"}, "ground_state": {"method": "r²SCAN+U", "program": "dft", "energy_above_hull_meV_per_atom": 114, "magnetic_order": "antiferromagnetic"}, "notes_on_the_results": {"notes": ["The gap of these bands, 0.25 eV, is well under HSE06's, 0.91, so their edges may be other states than the real ones, or have other shapes.", "The magnetic cell is twice as large as the crystal's primitive cell. That folds the bands, so the next band can be the same one, brought from another wavevector.", "The remaining notes are on the crystal's structure and ground state.", "Where a spin is spread over several atoms, as here, the gap in r²SCAN+U was mostly from a tenth to nearly all of HSE06's in our tests."], "on_the_method": {"known_error": "We have no test on magnets or on bands as narrow as its holes', whose masses depend strongly on the functional and the U, and whose real carriers often hop as small polarons."}}, "run_times": {"this_property": ["r²SCAN+U single point with band energies, 6 runs (20 atoms, 400 k-points, spin-polarised): from 30 s (bands at 1 k-point) to 2.0 min (bands at 320 k-points) on 16 vCPUs (AMD EPYC), summing to 7.8 min.", "BoltzTraP2, band interpolation and Boltzmann transport (20 atoms, 8 bands, 440 irreducible k-points): 11 s on 4 vCPUs (AMD EPYC).", "Together these used 2.1 vCPU-hours."]}}